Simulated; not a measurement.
{"formula": "C7H8ClNOZn", "space_group": "P2_12_12_1", "property": "effective masses", "method": {"name": "r²SCAN+rVV10 without spin–orbit coupling or phonons, as the bare bands' conductivity masses, averaged over each edge's carriers at 300 K", "program": "The DFT code and BoltzTraP2 26.3.1"}, "notes": ["A carrier's mass is the harmonic mean over directions.", "The distance to the next band is the least at one k-point, among the states within 0.1 eV of the edge.", "A density-of-states mass gives the effective density of states at 300 K, and can lie under the conductivity mass where a band isn't parabolic.", "Values are capped at 50 mₑ. A heavier mass is only rough, and the interpolation's noise can make it far too light.", "Coordinates of k are in the reciprocal axes of the conventional cell.", "The remaining notes are on the crystal's structure and ground state.", "The gap in r²SCAN+rVV10 is typically 20 to 30% too narrow, by our tests."], "caution": "Some of these results are doubtful; see the notes after them.", "structure": {"cell": {"a": 4.767, "b": 9.188, "c": 18.217}, "sites": [["N", "4a", -0.0134, 0.0781, 0.1071], ["H", "4a", -0.0121, 0.06, 0.5254], ["H", "4a", -0.0225, 0.3458, 0.7752], ["H", "4a", 0.1531, 0.2259, 0.8362], ["H", "4a", 0.0534, 0.6059, 0.7822], ["H", "4a", 0.1446, 0.7352, 0.0587], ["H", "4a", 0.1767, 0.711, 0.256], ["H", "4a", 0.2261, 0.1837, 0.3487], ["H", "4a", 0.2596, 0.0357, 0.4608], ["Zn", "4a", 0.1165, 0.2731, 0.0671], ["C", "4a", 0.0376, 0.8231, 0.0868], ["C", "4a", 0.1075, 0.9667, 0.0715], ["C", "4a", 0.1663, 0.2951, 0.3609], ["C", "4a", 0.2076, 0.5523, 0.3405], ["C", "4a", 0.1785, 0.9966, 0.5138], ["C", "4a", 0.1791, 0.3199, 0.8002], ["C", "4a", 0.2097, 0.5889, 0.8243], ["O", "4a", 0.1195, 0.8478, 0.5113], ["Cl", "4a", 0.2447, 0.5361, 0.6308]], "relaxed_in": "r²SCAN+rVV10", "starting_structure": "a measured one from the Crystallography Open Database"}, "values": {"electron_mass_mₑ": 3.9, "electron_masses_by_direction_mₑ": {"along b": 3.4, "along a": 3.6, "along c": 5.2}, "electron_density_of_states_mass_mₑ": 3.5, "effective_density_of_conduction_states_at_300_K_per_cm3": 1.6e+20, "conduction_bottom_at": "Γ", "distance_to_the_next_conduction_band_eV": 0.0, "hole_mass_mₑ": 21, "hole_masses_by_direction_mₑ": {"along a": 11, "along b": 20, "along c": "over 50"}, "hole_density_of_states_mass_mₑ": 14, "effective_density_of_valence_states_at_300_K_per_cm3": 1.4e+21, "valence_top_at": "zone-boundary point k = (0, 0.5, 0)", "distance_to_the_next_valence_band_eV": 0.0}, "ground_state": {"method": "r²SCAN+rVV10", "program": "dft", "energy_above_hull_meV_per_atom": 165, "magnetic_order": "none"}, "notes_on_the_results": {"notes": ["Holes, whose edge lies at the zone-boundary point k = (0, 0.5, 0): 11.2 mₑ along a, 20.4 along b and 130 along c, with a harmonic mean of 20.5. Their density-of-states mass, with all bands and valleys, is 14.3 mₑ. Two bands meet at the edge, to within 5 meV.", "HSE06 puts the valence top at zone-boundary point k = (0.5, 0.5, 0), so the holes' masses may differ from these.", "The remaining notes are on the crystal's structure and ground state.", "Its volume ends 6% smaller than in the measured structure from which it began. The calculation leaves out thermal and zero-point expansion."], "on_the_method": {"known_error": "We have no test on bands as narrow as its electrons' and holes', whose masses depend strongly on the functional, and whose real carriers often hop as small polarons."}}, "run_times": {"this_property": ["r²SCAN+rVV10 single point with band energies, 6 runs (76 atoms, 12 k-points): from 11 s (bands at 1 k-point) to 3.9 min (bands at 320 k-points) on 16 vCPUs (AMD EPYC), summing to 10 min.", "BoltzTraP2, band interpolation and Boltzmann transport (76 atoms, 9 bands, 196 irreducible k-points): 4 s on 4 vCPUs (AMD EPYC).", "Together these used 2.7 vCPU-hours."]}}